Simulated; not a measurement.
{"formula": "Y6InSe3S2", "space_group": "C2/m", "property": "relaxed structure and formation energy", "method": {"name": "r²SCAN", "program": "dft", "known_error": "On compounds other than oxides and halides in our tests, it missed measured formation enthalpies by 0.06 eV per atom and volumes by 1.6% on average. Its competing phases and elements may have used any of our builds. Put on one zero, their energies agreed within 0.13 meV per atom in nine of ten, but about one magnetic run in fifty ended in another state."}, "notes": ["A learned potential took the relaxation's first steps, and DFT finished it. No distortion of lower symmetry was looked for, except any that an order of spins or orbitals brings, so the crystal may be unstable against one.", "The hull is built from a list of measured and predicted phases of these elements, in the same method. Most of those were relaxed by a learned potential and then loosely by DFT, which in a few left the potential's cell as it was.", "In our tests the cohesive energies of 22 transition metals missed by 0.4 eV per atom on average, and a compound carries its elements' errors in proportion.", "The states at the Fermi level are averaged over about 0.1 eV.", "A label such as Y1 counts that element's sites, in the structure's order.", "Our list of phases has no other structure of this formula, so none was compared."], "values": {"formation_energy_eV_per_atom": -1.832, "energy_above_hull_meV_per_atom": 48, "cohesive_energy_eV_per_atom": 5.22, "band_gap_eV": 0.0, "states_at_fermi_level_per_eV_per_atom": 0.44, "unenhanced_sommerfeld_coefficient_mJ_per_K2_per_mol_of_atoms": 1.03, "density_g_per_cm3": 5.46, "volume_Å3_per_atom": 24.06, "magnetic_order": "none", "dimensions_of_bonding": 3, "is_polar": false, "nearest_neighbours_Å": {"Y–S": 2.76, "Y–Se": 2.84, "Y–In": 2.94}, "neighbours": {"Y1": "2 S at 2.81 Å, 3 Se (1 at 2.86 and 2 at 3.00 Å) and 1 In at 2.94 Å", "Y2": "3 S (1 at 2.76 and 2 at 2.78 Å) and 3 Se (2 at 2.95 and 1 at 2.99 Å) [YS₃Se₃ octahedron, angles 85 to 92°]", "Y3": "3 Se (2 at 2.84 and 1 at 2.97 Å), 1 S at 2.85 Å and 2 In at 2.94 Å [YSe₃S, with angles of 89, 90, 93 and 178°]", "In": "6 Y at 2.94 Å [octahedron, angles 86 to 94°]", "Se1": "6 Y (4 at 2.84 and 2 at 2.99 Å)", "Se2": "6 Y at 2.86 to 3.00 Å", "S": "6 Y at 2.76 to 2.85 Å"}, "shortest_distances_of_other_pairs_Å": {"Y–Y": 3.85}, "lowest_mixture_of_other_formulas": [{"formula": "Y2SeS", "space_group": "R-3m", "share_of_atoms": 0.667, "formation_energy_eV_per_atom": -2.153, "structure_is_from": "Alexandria"}, {"formula": "Y2InSe", "space_group": "Cmcm", "share_of_atoms": 0.333, "formation_energy_eV_per_atom": -1.333, "structure_is_from": "Alexandria"}], "energy_above_that_mixture_meV_per_atom": 48}, "structure": {"cell": {"a": 17.891, "b": 4.007, "c": 8.304, "beta": 104.03}, "sites": [["Y", "4i", 0.1691, 0, 0.1002], ["Y", "4i", 0.1722, 0, 0.572], ["Y", "4i", 0.4953, 0, 0.7391], ["In", "2a", 0, 0, 0], ["Se", "2c", 0, 0, 0.5], ["Se", "4i", 0.3335, 0, 0.1699], ["S", "4i", 0.331, 0, 0.6625]], "relaxed_in": "r²SCAN", "before_relaxation": {"source": "a calculated one from the Alexandria database", "space_group": "C2/m", "cell": {"a": 17.926, "b": 3.995, "c": 8.367, "beta": 103.95}, "sites": [["Y", "4i", 0.17, 0, 0.1006], ["Y", "4i", 0.1715, 0, 0.5717], ["Y", "4i", 0.4943, 0, 0.7366], ["In", "2a", 0, 0, 0], ["Se", "2c", 0, 0, 0.5], ["Se", "4i", 0.3345, 0, 0.1701], ["S", "4i", 0.3305, 0, 0.6624]]}}, "notes_on_the_results": {"notes": ["Through its 3 Se and 2 S, Y1 shares edges with 8 Y, and corners with 9 Y (Y–S/Se–Y 91 to 179°). Through its 3 Se and 3 S, Y2 shares edges with 12 Y, and corners with 6 Y (Y–S/Se–Y 177 to 180°). Through its 3 Se and 1 S, Y3 shares edges with 5 Y, and corners with 10 Y (Y–Se/S–Y 90 to 180°). That count leaves out In.", "The formation energy is relative to hcp Y (ferromagnetic in r²SCAN, unlike the real metal; the moments lower that metal by about 40 meV per Y atom), tetragonal In, trigonal Se and orthorhombic S₈.", "No lower state came from starting with parallel or opposed spins."]}, "run_times": {"relaxation_and_ground_state": ["The learned potential PET-MAD, first guess at the structure, which DFT may not use (12 atoms): 15 s on 4 vCPUs (AMD EPYC).", "r²SCAN single point, 4 runs (12 atoms): from 17 s (135 k-points, light settings) to 19 s (144 k-points, light settings) on 4 vCPUs (AMD EPYC), summing to 73 s.", "r²SCAN single point, 9 runs: from 9 s (12 atoms, 135 k-points, spin-polarised, light settings) to 36 s (24 atoms, 72 k-points, spin-polarised, light settings) on 16 vCPUs (AMD EPYC), summing to 2.5 min.", "r²SCAN relaxation (12 atoms, 135 k-points, 5 steps): 15 s on 16 vCPUs (AMD EPYC).", "r²SCAN single point with band energies (12 atoms, 160 k-points, bands at 225 k-points): 15 s on 16 vCPUs (AMD EPYC).", "Together these used 54 vCPU-minutes."]}}